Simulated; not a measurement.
{"formula": "Tm6FeSb2", "space_group": "P-62m", "property": "surface energy and work function", "of": {"face": "(0 0 0 1)", "terminations": ["Tm3Sb2, with Tm3Fe at 2.05 Å beneath it as cut", "Tm3Fe, with Tm3Sb2 at 2.05 Å beneath it as cut"]}, "method": {"name": "r²SCAN+rVV10 on a slab", "program": "our DFT code", "known_error": "In our r²SCAN tests on four faces of Fe and Ni, work functions were 0.25 to 1.0 eV too low, and Fe's mean surface energy matched measurement; other magnets' are untested."}, "notes": ["The surface stress is rough: in our test on one face of a metal, it went from 0.8 to 1.9 N/m with the mesh and the thickness.", "The moments are sizes, for each element's outermost atoms, however deep those lie. Each is within a sphere whose radius is about 0.4 of its atom's shortest bond, so a change in that bond at the face changes the value by that alone.", "The cut breaks 16.1 Tm–Tm (3.45 to 3.58 Å), 10.8 Tm–Sb (3.20 Å) and 5.4 Tm–Fe (2.79 Å) bonds per nm², for the two new faces together.", "The slab's two sides differ, so its energy and stress are their means, and any pair of numbers is in the order of the terminations.", "The slab is bare and stoichiometric. A learned potential (PET-OMat) chose its cut and starting positions, from which r²SCAN+rVV10 relaxed it, with its middle held. A reconstruction may have been missed, and no other thickness was tried.", "The values leave out spin–orbit coupling.", "The remaining notes are on the crystal's structure and ground state.", "Tm is calculated as trivalent, with its 4f electrons held in the core, so their moment and levels are left out. Its PAW file is pslibrary's, regenerated with an added f projector that was set by agreement with VASP.", "The ground state's values with spin–orbit coupling are our DFT code's without it, plus the changes that VASP finds in r²SCAN, since our DFT code can't add it with our PAW files that hold 4f electrons in the core.", "r²SCAN+rVV10 can give a metal moments that are too large, or that the real one lacks, and can choose the wrong order."], "caution": "Some of these results are doubtful; see the notes after them.", "values": {"mean_surface_energy_J_per_m2": 1.4, "work_function_eV": [3.33, 3.14], "mean_tensile_surface_stress_averaged_over_directions_N_per_m": 1.2, "outer_atoms_move_out_from_slab_middle_A": [{"Tm": -0.01, "Sb": -0.05}, {"Tm": 0.17, "Fe": -0.62}], "moment_within_spheres_of_topmost_atoms_μB": [{"Fe": 2.52}, {"Fe": 0.16}], "their_moment_within_spheres_in_the_crystal_μB": [{"Fe": 2.45}, {"Fe": 2.45}]}, "structure": {"cell": {"a": 8.023, "c": 4.097}, "sites": [["Tm", "3f", 0.3967, 0, 0], ["Tm", "3g", 0.763, 0, 0.5], ["Fe", "1a", 0, 0, 0], ["Sb", "2d", "1/3", "2/3", 0.5]], "relaxed_in": "r²SCAN+rVV10", "starting_structure": "a measured one from the Crystallography Open Database", "slab": {"atoms": 27, "thickness_A": 12.3, "surface_cell": {"a": 8.02, "b": 8.02, "gamma": 120.0}}}, "ground_state": {"method": "r²SCAN+rVV10", "program": "our DFT code", "energy_above_hull_meV_per_atom": 0, "magnetic_order_without_4f_moments": "ferromagnetic"}, "notes_on_the_results": {"notes": ["The slab was started in the crystal's magnetic order, and no other was tried at the face. Some Fe atoms near a face lost over 1.5 μB. That may be real, but the run may also have settled in a higher state, which would make its values false."]}, "run_times": {"this_property": ["The learned potential PET-OMat, first guess at the structure, which DFT may not use (9 atoms): 7 s on 4 vCPUs (AMD EPYC).", "The learned potential PET-OMat, screening and relaxations of candidate slabs, 3 runs (at most 96 atoms): from 22 s (1 face) to 2.3 min (10 faces) on 16 vCPUs (Intel Xeon), summing to 3.4 min.", "Our DFT code, r²SCAN+rVV10 relaxation in a fixed cell, 3 runs (spin-polarised, cell with vacuum): from 2.5 min (18 atoms, 45 k-points, 5 steps) to 4.3 min (27 atoms, 27 k-points, 5 steps) on 16 vCPUs (AMD EPYC), summing to 9.3 min.", "Our DFT code, r²SCAN+rVV10 single point, 6 runs (spin-polarised): from 48 s (9 atoms, 784 k-points) to 5.7 min (27 atoms, 56 k-points, cell with vacuum) on 16 vCPUs (AMD EPYC), summing to 17 min.", "Together these used 8.0 vCPU-hours.", "These runs were for 3 cuts of its faces together."]}}